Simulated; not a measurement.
{"formula": "Sc2Mg5Zr", "space_group": "Amm2", "property": "electric field gradients and quadrupole couplings", "method": {"name": "r²SCAN", "program": "dft", "known_error": "In our tests on 74 crystals, none a known magnet or with a U, 83 quadrupole couplings lay typically 10% from the measured ones, but small ones can be far off, and in four salts with nearly degenerate d orbitals Fe's Mössbauer splittings were mostly 1.6 to 3 times too large."}, "notes": ["The gradients are for atoms at rest. Vzz is the tensor's principal value of largest size. A coupling is the size of eQVzz/h, for the isotope's tabulated quadrupole moment Q (Stone, IAEA, INDC(NDS)-0833, 2021). A site's number counts its element's sites in the structure's order.", "The gradients are those of the magnetic state, whose order, uneven filling of the orbitals or slight distortion can give a site a gradient or an asymmetry that the structure's symmetry forbids. Where it makes a site's atoms differ, the largest is given. An NQR line leaves out the hyperfine field of that order, which would split it."], "caution": "Some of these results are doubtful; see the notes after them.", "structure": {"cell": {"a": 4.94, "b": 7.364, "c": 9.942}, "sites": [["Sc", "2a", 0, 0, 0], ["Sc", "2b", 0.5, 0, 0.2688], ["Mg", "2a", 0, 0, 0.5178], ["Mg", "4d", 0, 0.2427, 0.2582], ["Mg", "4e", 0.5, 0.2467, 0.0122], ["Zr", "2b", 0.5, 0, 0.7573]], "relaxed_in": "r²SCAN", "starting_structure": "a calculated one from the Open Quantum Materials Database"}, "values": {"sites": {"Sc1": {"Vzz_1e21_V_per_m2": 3.3, "asymmetry": 0.64, "Vzz_axis": "along b", "isotope": "45Sc", "quadrupole_coupling_size_MHz": 17.6, "highest_NQR_line_MHz": 3.6}, "Sc2": {"Vzz_1e21_V_per_m2": -2.49, "asymmetry": 0.41, "Vzz_axis": "along b", "isotope": "45Sc", "quadrupole_coupling_size_MHz": 13.3, "highest_NQR_line_MHz": 2.79}, "Mg1": {"Vzz_1e21_V_per_m2": -0.79, "asymmetry": 0.78, "isotope": "25Mg", "quadrupole_coupling_size_MHz": 3.82, "highest_NQR_line_MHz": 1.05}, "Mg2": {"Vzz_1e21_V_per_m2": 0.81, "asymmetry": 0.27, "isotope": "25Mg", "quadrupole_coupling_size_MHz": 3.9, "highest_NQR_line_MHz": 1.15}, "Mg3": {"Vzz_1e21_V_per_m2": -1.03, "asymmetry": 0.21, "isotope": "25Mg", "quadrupole_coupling_size_MHz": 4.93, "highest_NQR_line_MHz": 1.47}, "Zr": {"Vzz_1e21_V_per_m2": -4.07, "asymmetry": 0.65, "isotope": "91Zr", "quadrupole_coupling_size_MHz": 17.3, "highest_NQR_line_MHz": 4.86}}}, "ground_state": {"method": "r²SCAN", "program": "dft", "energy_above_hull_meV_per_atom": 47, "magnetic_order": "antiferromagnetic", "kind_of_order_is_decided_in_this_method": false}, "notes_on_the_results": {"notes": ["At Mg1, Mg2, Mg3 and Zr, a coarser mesh of k-points may change the gradient by up to a quarter, or by 0.04 × 10²¹ V/m² where it is small.", "The remaining notes are on the crystal's structure and ground state.", "The magnetic order is undecided, since the lowest states are too close to rank with confidence. DFT often gives a metal weak moments that the real one lacks, so this one's may not be real."]}, "run_times": {"this_property": ["r²SCAN single point with electric field gradients, 2 runs (16 atoms, spin-polarised): 2.2 min (240 k-points) and 3.3 min (540 k-points) on 16 vCPUs (AMD EPYC)."]}}